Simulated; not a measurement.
{"formula": "Sc2CoZn3", "space_group": "R-3m", "property": "electric field gradients and quadrupole couplings", "method": {"name": "r²SCAN", "program": "dft", "known_error": "In our tests on 74 crystals, none a known magnet or with a U, 83 quadrupole couplings lay typically 10% from the measured ones, but small ones can be far off, and in four salts with nearly degenerate d orbitals Fe's Mössbauer splittings were mostly 1.6 to 3 times too large."}, "notes": ["The gradients are for atoms at rest. Vzz is the tensor's principal value of largest size. A coupling is the size of eQVzz/h, for the isotope's tabulated quadrupole moment Q (Stone, IAEA, INDC(NDS)-0833, 2021).", "The gradients are those of the magnetic state, whose order, uneven filling of the orbitals or slight distortion can give a site a gradient or an asymmetry that the structure's symmetry forbids. Where it makes a site's atoms differ, the largest is given. An NQR line leaves out the hyperfine field of that order, which would split it.", "The remaining notes are on the crystal's structure and ground state.", "r²SCAN puts the magnetic metals Cr, Fe and Co too low in energy beside many of their compounds, so one that has been made can seem unstable, most of all where that element is among its competing phases.", "r²SCAN can give a metal moments that are too large, or that the real one lacks, and can choose the wrong order."], "caution": "Some of these results are doubtful; see the notes after them.", "values": {"sites": {"Sc": {"Vzz_1e21_V_per_m2": 0.91, "asymmetry": 0.0, "Vzz_axis": "along c (towards a neighbouring Sc)", "isotope": "45Sc", "quadrupole_coupling_size_MHz": 4.86, "highest_NQR_line_MHz": 1.04}, "Co": {"Vzz_1e21_V_per_m2": 2.31, "asymmetry": 0.0, "isotope": "59Co", "quadrupole_coupling_size_MHz": 23.5, "highest_NQR_line_MHz": 5.03}, "Zn": {"Vzz_1e21_V_per_m2": -3.74, "asymmetry": 0.39, "isotope": "67Zn", "quadrupole_coupling_size_MHz": 11.0, "highest_NQR_line_MHz": 3.22}}}, "structure": {"cell": {"a": 5.069, "c": 12.741}, "sites": [["Sc", "6c", 0, 0, 0.3736], ["Co", "3a", 0, 0, 0], ["Zn", "9d", 0.5, 0, 0.5]], "relaxed_in": "r²SCAN", "starting_structure": "a calculated one from the Alexandria database"}, "ground_state": {"method": "r²SCAN", "program": "dft", "energy_above_hull_meV_per_atom": 37, "magnetic_order": "ferromagnetic"}, "notes_on_the_results": {"notes": ["At Co and Zn, a coarser mesh of k-points may change the gradient by up to a quarter, or by 0.04 × 10²¹ V/m² where it is small."]}, "run_times": {"this_property": ["r²SCAN single point with electric field gradients, 2 runs (6 atoms, spin-polarised): 21 s (2,000 k-points) and 58 s (16×16×16 k-mesh) on 16 vCPUs (AMD EPYC)."]}}